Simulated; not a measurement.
{"formula": "Cs2LiIn3F12", "space_group": "R-3m", "property": "relaxed structure and formation energy", "method": {"name": "r²SCAN", "program": "dft", "known_error": "On oxides and halides in our tests, it missed measured formation enthalpies by 0.07 eV per atom and volumes by 1% on average. Its competing phases and elements may have used any of our builds. Put on one zero, their energies agreed within 0.13 meV per atom in nine of ten, but about one magnetic run in fifty ended in another state."}, "notes": ["A learned potential took the relaxation's first steps, and DFT finished it. No distortion of lower symmetry was looked for, except any that an order of spins or orbitals brings, so the crystal may be unstable against one.", "The hull is built from a list of measured and predicted phases of these elements, in the same method. Most of those were relaxed by a learned potential and then loosely by DFT, which in a few left the potential's cell as it was.", "A label such as F1 counts that element's sites, in the structure's order.", "The formation energy is relative to bcc Cs, bcc Li, tetragonal In and F₂ molecules.", "Our list of phases has no other structure of this formula, so none was compared.", "The gap of a halide in r²SCAN is typically 25 to 35% too narrow, by our tests."], "structure": {"cell": {"a": 7.776, "c": 18.257}, "sites": [["Cs", "6c", 0, 0, 0.3608], ["Li", "3a", 0, 0, 0], ["In", "9d", 0.5, 0, 0.5], ["F", "18h", 0.1268, 0.8732, 0.9392], ["F", "18h", 0.1306, 0.8694, 0.1959]], "relaxed_in": "r²SCAN", "before_relaxation": {"source": "a calculated one from the Open Quantum Materials Database", "space_group": "R-3m", "cell": {"a": 7.608, "c": 17.734}, "sites": [["Cs", "6c", 0, 0, 0.3654], ["Li", "3a", 0, 0, 0], ["In", "9d", 0.5, 0, 0.5], ["F", "18h", 0.1271, 0.8729, 0.9426], ["F", "18h", 0.1376, 0.8624, 0.2]]}}, "values": {"formation_energy_eV_per_atom": -2.922, "energy_above_hull_meV_per_atom": 27, "cohesive_energy_eV_per_atom": 4.07, "band_gap_eV": 5.24, "gap_is_direct": true, "least_direct_gap_eV": 5.24, "density_g_per_cm3": 4.4, "volume_Å3_per_atom": 17.71, "magnetic_order": "none", "dimensions_of_bonding": 3, "is_polar": false, "nearest_neighbours_Å": {"In–F": 2.01, "Li–F": 2.04, "Cs–F": 3.21}, "neighbours": {"Cs": "9 F (3 at 3.21, 3 at 3.39 and 3 at 3.49 Å) [6 more F at 3.97 Å]", "Li": "6 F at 2.04 Å [LiF₆ octahedron, angles 87 to 93°]", "In": "6 F (2 at 2.01 and 4 at 2.11 Å) [InF₆ octahedron, angles 86 to 94°]", "F1": "1 In at 2.01 Å, 1 Li at 2.04 Å and 1 Cs at 3.21 Å", "F2": "2 In at 2.11 Å (134° apart) and 2 Cs at 3.39 and 3.49 Å"}, "shortest_distances_of_other_pairs_Å": {"Li–In": 3.78, "In–In": 3.89}, "lowest_mixture_of_other_formulas": [{"formula": "Cs2In3F11", "space_group": "Cmcm", "share_of_atoms": 0.889, "formation_energy_eV_per_atom": -2.922, "structure_is_by_analogy": true}, {"formula": "LiF", "space_group": "Fm-3m", "share_of_atoms": 0.111, "formation_energy_eV_per_atom": -3.171, "structure_is_from": "the Materials Project"}], "energy_above_that_mixture_meV_per_atom": 27}, "notes_on_the_results": {"notes": ["Through its 6 F, Li shares corners with 6 In. Through its 6 F, In shares corners with 2 Li and 4 In (In–F–In 134°). That count leaves out Cs.", "The relaxed crystal is itself among the listed phases, one from OQMD.", "No moments survive from a start with parallel spins.", "The band gap is direct, at Γ."]}, "run_times": {"relaxation_and_ground_state": ["The learned potential PET-MAD, first guess at the structure, which DFT may not use (18 atoms): 12 s on 4 vCPUs (AMD EPYC).", "r²SCAN single point, 2 runs (18 atoms): 8 s (5×5×5 k-mesh) and 18 s (3×3×3 k-mesh, spin-polarised) on 4 vCPUs.", "r²SCAN relaxation (18 atoms, 3×3×3 k-mesh, 4 steps): 7 s on 4 vCPUs (AMD EPYC).", "r²SCAN single point with band energies (18 atoms, 3×3×3 k-mesh, bands at 49 k-points): 5 s on 16 vCPUs (AMD EPYC).", "r²SCAN single point with band energies (18 atoms, 3×3×3 k-mesh, bands at 15 k-points): 15 s on 4 vCPUs (Intel Xeon).", "Together these used 5.3 vCPU-minutes."]}}